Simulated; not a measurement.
{"formula": "MgNiSiO4", "space_group": "Pnma", "property": "lattice thermal conductivity", "of": {"temperature_K": 300}, "method": {"name": "the phonons' Boltzmann equation with three-phonon, four-phonon and isotope scattering but none by spins, and wave-like tunnelling between branches, on forces from r²SCAN+U", "program": "The DFT code, phono3py 4.13 and FourPhonon 1.3, with our own scripts for the force constants", "known_error": "In our test of r²SCAN near 300 K on 44 crystals that are bonded in three dimensions, it lay typically 13% above single crystals' measured values and 50% above polycrystals', and one in ten was off by a factor of 2. None of those was a metal or a magnet, or held hydrogen."}, "notes": ["The conductivity is a mean over directions, for the perfect lattice as it is at 0 K, whether or not that survives to this temperature.", "The force constants were fitted to the forces in 50 randomly displaced supercells, with Born charges found by perturbation theory with PBEsol+U, on the crystal as relaxed in that, with a U of 6.2 eV on Ni.", "The forces are those of the antiferromagnetic state that was calculated, at 0 K. Heat that the spins carry is left out, and so is their scattering of phonons. That scattering would lower the lattice's part, above all where the spins are disordered. In our test at 300 K, MnF₂, MnO and MnTe, and NiO and Fe₂O₃ with a U, came out at 0.7 to 1.4 times their measured conductivities, but Cr₂O₃ at 3.4 times.", "The strongest bonds set the cubic forces' share, which says little of a loosely held atom.", "The carriers' medians are weighted by the heat that each mode carries, and that of the free path needn't be the product of the other two. These medians follow whichever modes still carry the heat, so more scattering can raise them.", "Branches are counted from the lowest at each wavevector.", "The phonons' mesh has 189 wavevectors, and a listed mode's share of the heat is that of all its equivalent wavevectors together. The modes nearest Γ also stand for the longer waves that the mesh misses, so their shares, and those of the lowest frequencies, depend on the mesh.", "Tunnelling between branches is in the conductivity, and is left out of the shares of the heat and of the medians.", "The crystal is taken as perfectly ordered, and any mixing of its elements on one kind of site, as in a solid solution, would usually lower the conductivity, and greatly if their masses differ widely.", "An element's sites are numbered in the order in which the structure lists them.", "The heat capacity and the diffusivity too are the vibrations' alone.", "Wavevectors q are in the reciprocal axes of the conventional cell.", "The remaining notes are on the crystal's structure and ground state.", "In our tests on oxides of divalent Mn or Ni, the gap in r²SCAN with a U was mostly too narrow, by up to 1.8 eV.", "r²SCAN+U can choose the wrong magnetic order, or give one to a crystal that really has none."], "caution": "The crystal's structure or ground state is in some doubt; see the notes after the results.", "values": {"conductivity_W_per_m_K": 10, "conductivity_by_axis_W_per_m_K": {"a": 7.8, "b": 11, "c": 12}, "isotopically_pure_conductivity_W_per_m_K": 11, "conductivity_in_100_nm_grains_W_per_m_K": 6.8, "conductivity_by_axis_within_one_100_nm_grain_W_per_m_K": {"a": 5.0, "b": 7.5, "c": 7.9}, "frequency_below_which_heat_is_carried_in_100_nm_grains_cm-1": {"50%": 119, "90%": 258}, "percent_of_heat_by_the_lowest_three_branches_in_100_nm_grains": 57, "lattice_thermal_diffusivity_mm2_per_s": 3.7, "isochoric_heat_capacity_MJ_per_m3_K": 2.78, "heat_carriers": {"median_free_path_nm": 39, "median_speed_km_per_s": 4.3, "median_lifetime_ps": 8.3, "percent_of_heat_capacity_that_carries_half_the_heat": 0.95}, "frequency_below_which_heat_is_carried_cm-1": {"50%": 91, "90%": 213}, "percent_of_heat_by_frequency_cm-1": {"0 to 100": 54, "100 to 150": 25, "150 to 200": 10, "200 to 250": 4, "250 to 300": 2, "over 300": 5}, "percent_of_heat_by_branch": {"1": 21, "2": 30, "3": 19, "4": 5, "5": 5, "6": 2, "7 to 84": 18}, "modes_that_carry_the_most_heat": [{"branch": 3, "at": "q = (0, 0, 1/9)", "equivalent_wavevectors": 2, "frequency_cm-1": 70, "speed_km_per_s": 8.8, "lifetime_ps": 35, "percent_of_heat": 6.1}, {"branch": 2, "at": "q = (1/3, 0, 1/9)", "equivalent_wavevectors": 4, "frequency_cm-1": 63, "speed_km_per_s": 4.5, "lifetime_ps": 43, "percent_of_heat": 4.8}, {"branch": 2, "at": "q = (0, 1/7, 1/9)", "equivalent_wavevectors": 4, "frequency_cm-1": 55, "speed_km_per_s": 4.8, "lifetime_ps": 40, "percent_of_heat": 4.1}, {"branch": 2, "at": "q = (1/3, 1/7, 1/9)", "equivalent_wavevectors": 8, "frequency_cm-1": 74, "speed_km_per_s": 4.5, "lifetime_ps": 18, "percent_of_heat": 3.3}, {"branch": 3, "at": "q = (0, 1/7, 0)", "equivalent_wavevectors": 2, "frequency_cm-1": 62, "speed_km_per_s": 7.6, "lifetime_ps": 21, "percent_of_heat": 2.8}, {"branch": 3, "at": "q = (1/3, 0, 0)", "equivalent_wavevectors": 2, "frequency_cm-1": 81, "speed_km_per_s": 6.8, "lifetime_ps": 15, "percent_of_heat": 2.7}, {"branch": 3, "at": "q = (0, 1/7, 1/9)", "equivalent_wavevectors": 4, "frequency_cm-1": 91, "speed_km_per_s": 7.8, "lifetime_ps": 8.4, "percent_of_heat": 2.2}, {"branch": 1, "at": "q = (1/3, 1/7, 1/9)", "equivalent_wavevectors": 8, "frequency_cm-1": 67, "speed_km_per_s": 4.2, "lifetime_ps": 13, "percent_of_heat": 2.1}], "heat_capacity_weighted_anharmonic_linewidth_percent_of_frequency": 1.3, "cubic_forces_at_classical_thermal_displacements_percent_of_harmonic": 14, "four_phonon_percent_of_heat_carrying_phonons_scattering": 4, "tunnelling_percent_of_conductivity": 4}, "structure": {"cell": {"a": 10.073, "b": 5.961, "c": 4.755}, "sites": [["Mg", "4a", 0, 0, 0], ["Ni", "4c", 0.2262, 0.25, 0.4954], ["Si", "4c", 0.405, 0.25, 0.9288], ["O", "4c", 0.0538, 0.25, 0.7208], ["O", "4c", 0.4092, 0.25, 0.2681], ["O", "8d", 0.1639, 0.5313, 0.2768]], "relaxed_in": "r²SCAN+U (U = 2.4 eV on Ni)", "starting_structure": "a calculated one from the Materials Project"}, "ground_state": {"method": "r²SCAN+U", "program": "dft", "energy_above_hull_meV_per_atom": 29, "magnetic_order": "antiferromagnetic"}, "notes_on_the_results": {"notes": ["The conductivity would be 4% higher without four-phonon scattering, and unchanged in the relaxation-time approximation.", "Our own correction for the longest sound waves, which phono3py's mesh samples poorly, gives 15% of the conductivity.", "The grains' walls are taken to scatter every phonon. The conductivity in grains includes 0.47 W/(m K) of tunnelling, which was calculated again with the walls' scattering added to the modes' widths. The values by axis within one grain include tunnelling.", "Tunnelling isn't calculated again for the mean values without four-phonon scattering and with one isotope of each element, but is held at 0.46 W/(m K).", "By the fitted force constants, the lowest optical mode at Γ is 112 cm⁻¹, moving the atoms mostly along b, with 35% of its kinetic energy on O (14% on O1 and 14% on O3), 30% on Mg, 19% on Ni and 17% on Si; and the lowest mode of the waves that double the cell, at q = (1/2, 0, 0), is 69 cm⁻¹, moving the atoms mostly along b, with 36% of its kinetic energy on O (18% on O3), 32% on Ni, 16% on Si and 15% on Mg. A mode can be low because its atoms are heavy, so these shares needn't show which atom is held most loosely.", "A separate calculation of its harmonic spectrum, by frozen waves, found no imaginary mode at its own wavevectors.", "The remaining notes are on the crystal's structure and ground state.", "The crystal lies 29 meV per atom above another structure of this formula, one from OQMD in space group Pnma too but with its atoms arranged differently."]}, "run_times": {"this_property": ["Drawing of randomly displaced supercells: 2 s on 4 vCPUs (Intel Xeon).", "r²SCAN+U single point, 54 runs (spin-polarised): from 36 s (112 atoms, 2 k-points) to 5.0 min (140 atoms, 2 k-points) on 4 vCPUs, summing to 1.8 h.", "PBEsol+U single point, 2 runs (28 atoms, spin-polarised): 20 s (36 k-points) and 95 s (144 k-points) on 4 vCPUs.", "PBEsol+U relaxation (28 atoms, 36 k-points, spin-polarised, 5 steps): 30 s on 4 vCPUs (AMD EPYC 9R45).", "PBEsol+U single point with band energies, 2 runs (28 atoms, 144 k-points, spin-polarised): 53 s (bands at 32 k-points) and 4.6 min (bands at 72 k-points) on 4 vCPUs.", "PBEsol+U DFPT permittivity and Born charges with their ground state (28 atoms, 36 k-points, 144-point k-mesh for the field's response in a reduced basis, spin-polarised): 1.7 min on one H100 GPU.", "phono3py and FourPhonon, phonon Boltzmann transport with three-phonon scattering and randomly sampled four-phonon processes, after a fit of force constants to given forces (28 atoms, 189 three-phonon q-points): 6.6 min on 16 vCPUs (AMD EPYC).", "Together these used 9.4 vCPU-hours and 1.7 min of an H100."]}}